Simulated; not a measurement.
{"formula": "Cu2U3O8(CO3)2(OH)2·4H2O", "space_group": "P-1", "property": "a calculation that gave no result", "of": {"calculation": "the peeling of one layer"}, "method": {"name": "the peeling of one layer, for the crystal as relaxed in r²SCAN+rVV10", "program": "The DFT code for the ground state"}, "notes": ["The remaining notes are on the crystal's structure and ground state.", "Without a U, the gap in r²SCAN+rVV10 of a compound with moments on an open d shell can be several times too narrow.", "With spin–orbit coupling a gap in r²SCAN+rVV10 is usually too narrow, so it needn't be nearer the real one than the gap without.", "r²SCAN+rVV10 can choose the wrong magnetic order, or give one to a crystal that really has none."], "caution": "Some of these results are doubtful; see the notes after them.", "structure": {"cell": {"a": 6.905, "b": 7.724, "c": 7.709, "alpha": 89.93, "beta": 91.81, "gamma": 94.54}, "sites": [["Cu", "2i", 0.2641, 0.4967, 0.4939], ["U", "1a", 0, 0, 0], ["U", "2i", 0.4819, 0.862, 0.8035], ["H", "2i", 0.1658, 0.6684, 0.2211], ["H", "2i", 0.1841, 0.3199, 0.7728], ["H", "2i", 0.3247, 0.4871, 0.8218], ["H", "2i", 0.3672, 0.6013, 0.1848], ["H", "2i", 0.5279, 0.2417, 0.5401], ["C", "2i", 0.03, 0.2295, 0.3184], ["O", "2i", 0.0039, 0.8052, 0.1378], ["O", "2i", 0.0383, 0.3337, 0.4454], ["O", "2i", 0.1332, 0.8416, 0.7422], ["O", "2i", 0.1798, 0.1858, 0.239], ["O", "2i", 0.2503, 0.575, 0.25], ["O", "2i", 0.2885, 0.4014, 0.7302], ["O", "2i", 0.3153, 0.0126, 0.9913], ["O", "2i", 0.4583, 0.68, 0.5597], ["O", "2i", 0.4435, 0.6648, 0.9324], ["O", "2i", 0.5166, 0.0544, 0.6732]], "relaxed_in": "r²SCAN+rVV10", "starting_structure": "a measured one from the Crystallography Open Database"}, "ground_state": {"method": "r²SCAN+rVV10", "program": "dft", "energy_above_hull_meV_per_atom": 4, "magnetic_order": "ferromagnetic", "kind_of_order_is_decided_in_this_method": false}, "notes_on_the_results": {"notes": ["Those differ slightly, which adds to the error of any difference between the runs, and can by itself fail a check.", "One of the crystal's layers was to be taken out into vacuum, but the free layer's band gap or moments differ so much from the crystal's that its magnetic electrons may have settled in another state, so the two energies aren't compared.", "The remaining notes are on the crystal's structure and ground state.", "The magnetic order is undecided, since the lowest states are too close to rank with confidence.", "The gap depends on the order: in r²SCAN+rVV10 and on the same k-points, another state, with opposed spins and no net moment, has a gap that is 0.08 eV wider."]}, "run_times": {"this_calculation": ["r²SCAN+rVV10 single point, 2 runs (37 atoms, spin-polarised): 26 s (60 k-points) and 31 s (12 k-points, cell with vacuum) on 16 vCPUs (AMD EPYC).", "r²SCAN+rVV10 single point (37 atoms, 12 k-points, spin-polarised, cell with vacuum): 3.3 min on 16 vCPUs (AMD EPYC).", "Together these used 67 vCPU-minutes."]}}